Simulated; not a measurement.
{"formula": "MgScInI6", "space_group": "P312", "property": "spin–orbit splittings at the band edges", "method": {"name": "r²SCAN with spin–orbit coupling", "program": "dft", "known_error": "In our tests on 11 semiconductors with no atom heavier than tellurium, r²SCAN's split-off energies were typically 5% under the measured ones (in Carrier and Wei, arXiv:cond-mat/0403409), while its gaps are usually too narrow, and its spin splittings have had only one test against measurement (Sakano et al., arXiv:1205.3005)."}, "notes": ["The bands, and so the gap, were made self-consistent with spin–orbit coupling, with no atom moved.", "Coordinates of k are in the reciprocal axes of the conventional cell.", "The remaining notes are on the crystal's structure and ground state.", "The gap of a halide in r²SCAN+rVV10 is typically 25 to 35% too narrow, by our tests."], "values": {"r²SCAN_gap_without_the_coupling_eV": 1.67, "r²SCAN_gap_with_the_coupling_eV": 1.63, "valence_top_at": "near k = (0.02, 0, 0.5)", "conduction_bottom_at": "L", "valence_spin_splitting_meV": 9, "valence_spin_splitting_coefficient_α_eV_Å": 0.23, "conduction_spin_splitting_meV": 0, "conduction_spin_splitting_coefficient_α_eV_Å": "under 0.05"}, "structure": {"cell": {"a": 7.458, "c": 7.325}, "sites": [["Mg", "1a", 0, 0, 0], ["Sc", "1c", "1/3", "2/3", 0], ["In", "1f", "2/3", "1/3", 0.5], ["I", "6l", 0.035, 0.3358, 0.2288]], "relaxed_in": "r²SCAN+rVV10", "starting_structure": "a calculated one from the Alexandria database"}, "ground_state": {"method": "r²SCAN+rVV10", "program": "dft", "energy_above_hull_meV_per_atom": 47, "magnetic_order": "none"}, "notes_on_the_results": {"notes": ["Without the coupling, the conduction edge at L has three levels within 299 meV. With it, the second pair of levels there lies 279 meV higher than the first, and the third 322 meV higher. The closest fit to one threefold level has a split-off energy of 61 meV. That doesn't count as a value, since unrelated levels can fit an energy so far under their spread by chance.", "Without the coupling, the valence edge isn't a threefold level that lies clear of the other bands, so it gets no split-off energy.", "Spins at the valence edge: the band's two branches lie 9.2 meV apart. The edge lies 0.020 Å⁻¹ from A, where time reversal makes them meet, and 2.3 meV higher than the band there. Near A they part by 2αk, with a linear coefficient α of 0.23 eV Å across [0 0 1] and next to nothing along it. The spins point towards the point or away from it, in a radial pattern. Their component along any one axis makes up at most 49% of their squared length, with each direction of k weighted by its splitting squared. Rashba's pattern makes up 0% of the spins' squared length, with the same weights.", "Spins at the conduction edge: the band's two branches lie within 1 meV of each other. Near L they have no splitting that is linear in k, or one with a coefficient under 0.05 eV Å. The fit gives about 0.039, which is too small to be resolved here."]}, "run_times": {"this_property": ["r²SCAN single point, 2 runs (9 atoms): 22 s (36 k-points) and 27 s (5×5×5 k-mesh) on 4 vCPUs (Intel Xeon).", "r²SCAN single point with band energies, 2 runs (9 atoms, 36 k-points): 39 s (bands at 20 k-points) and 44 s (bands at 39 k-points) on 4 vCPUs (Intel Xeon).", "r²SCAN+SOC single point with band energies (9 atoms, 36 k-points, with a search for the band edges over many further k-points): 88 s on 16 vCPUs (Intel Xeon).", "Together these used 32 vCPU-minutes."]}}